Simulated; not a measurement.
{"formula": "SrNi3Sn2", "space_group": "P6_3/mmc", "property": "orbital make-up of the electronic states", "method": {"name": "r²SCAN, with Löwdin's projections of the states", "program": "our DFT code", "known_error": "In our tests on 61 crystals, our DFT code and VASP agreed within 0.05 eV on a centre and 1 point on a share nine times in ten, but another choice of orbitals often changes a share by 10 to 60% of itself, and typically moves a centre by 0.1 eV, or by 0.3 for an early metal's d and 0.7 for a metal's p."}, "notes": ["Our DFT code projects the states on free atoms' orbitals, made orthogonal by Löwdin's method, and our own script averages over energy, so counts and shares are approximate.", "A shell's centre is the mean energy of the middle 80% of its filled states, over all its element's atoms, and its marks are the means around their 10% and 90% points. Its count includes its share of the bonds, so a formally empty shell has one too.", "Energies are from the Fermi level, and states are counted down to −12 eV, or −17 for Sn 5s and Sn 5p. A shell may have gaps between its marks, so its centre is a mean and needn't be a level. Weight in a distant band can pull a mark far out, and the centre too.", "Densities of states are of both spins, and are converged to about 5%, except beside narrow peaks and in dips. Those at the Fermi level are averaged over about 0.1 eV, so beside a steep edge they take in its tail.", "The rest of the states lies in shells that aren't named, such as most elements' outer s, or in no orbital, as between the atoms. Most metals' empty p shells aren't projected on, so their neighbours' counts and shares take in part of that weight.", "The empty d shell of Sr is projected on for the shares, and not for the counts.", "The d shell of Sr is wide enough to take in part of the neighbours' states, so its weight at the Fermi level can be too high.", "These states are calculated without spin–orbit coupling, which would split Sn 5p."], "values": {"filled_shells": {"Ni 3d": {"electrons_per_atom": 9.0, "centre_eV": -1.66, "lower_mark_eV": -3.1, "upper_mark_eV": -0.7}, "Sn 5s": {"electrons_per_atom": 1.6, "centre_eV": -7.79, "lower_mark_eV": -9.5, "upper_mark_eV": -3.7}, "Sn 5p": {"electrons_per_atom": 3.3, "centre_eV": -2.94, "lower_mark_eV": -5.1, "upper_mark_eV": -0.8}}, "states_at_the_fermi_level_per_eV_per_atom": 0.48, "mean_states_per_eV_per_atom_in_ranges_from_the_fermi_level": {"−1.5 to 0 eV": 1.64, "−0.3 to 0 eV": 0.57, "0 to 0.3 eV": 0.49, "0 to 1.5 eV": 0.44}, "shares_at_the_fermi_level_percent": {"Ni 3d": 59, "Sn 5p": 20, "Sr 4d": 12, "Sn 5s": 3, "the rest": 7}, "states_at_the_fermi_level_per_eV_per_atom_of_its_element": {"Sr 4d": 0.34, "Ni 3d": 0.56, "Sn 5s": 0.037, "Sn 5p": 0.28}}, "structure": {"cell": {"a": 4.241, "c": 15.022}, "sites": [["Sr", "2b", 0, 0, 0.25], ["Ni", "2a", 0, 0, 0], ["Ni", "4f", "1/3", "2/3", 0.0684], ["Sn", "4f", "1/3", "2/3", 0.5984]], "relaxed_in": "r²SCAN", "starting_structure": "a calculated one from the Alexandria database"}, "ground_state": {"method": "r²SCAN", "program": "our DFT code", "energy_above_hull_meV_per_atom": 47, "magnetic_order": "none"}, "notes_on_the_results": {"notes": ["Within 1.5 eV of the Fermi level the density of states, per eV and atom and averaged over about 0.1 eV, is highest (3.39) at −0.90 eV. It stays above half of that from −1.13 to −0.73 eV. Within 1.5 eV of the Fermi level it is lowest (0.33) at the upper end of that range."]}, "run_times": {"this_property": ["Our DFT code, r²SCAN single point with density of states, 2 runs (12 atoms, 300 k-points, 1,620-point k-mesh for the density of states): 19 to 25 s each on 16 vCPUs (AMD EPYC).", "Of these, the runs added for the analysis of the shells (methods run: r²SCAN) used 5.1 vCPU-minutes.", "Of these, the runs added for the analysis of the Fermi level (methods run: r²SCAN) used 6.7 vCPU-minutes.", "A calculation may also rest on runs that weren't added for it."]}}